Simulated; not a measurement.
{"formula": "Pb3O(BO3)F", "space_group": "Pbcm", "property": "orbital make-up of the electronic states", "method": {"name": "r²SCAN+rVV10, with Löwdin's projections of the states", "program": "our DFT code", "known_error": "In our tests on 61 crystals, our DFT code and VASP agreed within 0.05 eV on a centre and 1 point on a share nine times in ten, but another choice of orbitals often changes a share by 10 to 60% of itself, and typically moves a centre by 0.1 eV, or by 0.3 for an early metal's d and 0.7 for a metal's p."}, "notes": ["Our DFT code projects the states on free atoms' orbitals, made orthogonal by Löwdin's method, and our own script averages over energy, so counts and shares are approximate.", "A shell's centre is the mean energy of the middle 80% of its filled states, over all its element's atoms, and its marks are the means around their 10% and 90% points. Its count includes its share of the bonds, so a formally empty shell has one too.", "What a shell has below the lowest energy that is counted, as in the 2s bands of N, O and F, is left out, so its count can be short.", "Energies are from the valence-band top, and states are counted down to −12 eV, or −17 for Pb 6s. A shell may have gaps between its marks, so its centre is a mean and needn't be a level. Weight in a distant band can pull a mark far out, and the centre too.", "The shares of the highest filled and the lowest empty state are means over any states that are degenerate with them. Those within 0.3 eV can differ, since a flatter band nearby can outweigh that state.", "The rest of the states lies in shells that aren't named, such as most elements' outer s, or in no orbital, as between the atoms.", "These states are calculated without spin–orbit coupling, which would split Pb 6p.", "The remaining notes are on the crystal's structure and ground state.", "The gap in r²SCAN+rVV10 is typically 20 to 30% too narrow, by our tests.", "With spin–orbit coupling a gap in r²SCAN+rVV10 is usually too narrow, so it needn't be nearer the real one than the gap without."], "caution": "The crystal's structure or ground state is in some doubt; see the notes after the results.", "values": {"filled_shells": {"Pb 6s": {"electrons_per_atom": 1.8, "centre_eV": -5.7, "lower_mark_eV": -8.0, "upper_mark_eV": -0.7}, "Pb 6p": {"electrons_per_atom": 1.0, "centre_eV": -3.1, "lower_mark_eV": -6.0, "upper_mark_eV": -0.8}, "B 2p": {"electrons_per_atom": 1.0, "centre_eV": -4.74, "lower_mark_eV": -6.8, "upper_mark_eV": -2.9}, "O 2p": {"electrons_per_atom": 4.9, "centre_eV": -3.02, "lower_mark_eV": -6.6, "upper_mark_eV": -0.9}, "F 2p": {"electrons_per_atom": 5.6, "centre_eV": -3.27, "lower_mark_eV": -4.6, "upper_mark_eV": -1.8}}, "shares_within_0.3_eV_of_the_valence_band_top_percent": {"O 2p": 52, "Pb 6s": 27, "Pb 6p": 13, "F 2p": 8, "the rest": 1}, "shares_within_0.3_eV_of_the_conduction_band_bottom_percent": {"Pb 6p": 71, "O 2p": 12, "Pb 6s": 3, "F 2p": 1, "B 2p": 1, "the rest": 13}, "shares_of_the_highest_filled_state_percent": {"O 2p": 43, "Pb 6s": 29, "F 2p": 15, "Pb 6p": 12}, "shares_of_the_lowest_empty_state_percent": {"Pb 6p": 70, "O 2p": 12, "Pb 6s": 3, "F 2p": 1, "the rest": 14}}, "structure": {"cell": {"a": 7.541, "b": 6.449, "c": 11.978}, "sites": [["Pb", "4d", 0.1105, 0.0579, 0.25], ["Pb", "8e", 0.3349, 0.5326, 0.1052], ["B", "4c", 0.0237, 0.25, 0], ["O", "4c", 0.2066, 0.25, 0], ["O", "4d", 0.1907, 0.418, 0.25], ["O", "8e", 0.0671, 0.7047, 0.097], ["F", "4d", 0.4324, 0.7978, 0.25]], "relaxed_in": "r²SCAN+rVV10", "starting_structure": "a calculated one from the Materials Project"}, "ground_state": {"method": "r²SCAN+rVV10", "program": "our DFT code", "energy_above_hull_meV_per_atom": 4, "magnetic_order": "none"}, "notes_on_the_results": {"notes": ["The remaining notes are on the crystal's structure and ground state.", "The ground state's band edges weren't searched for again with spin–orbit coupling, so its gap with that may be too wide."]}, "run_times": {"this_property": ["Our DFT code, r²SCAN+rVV10 single point with density of states (36 atoms, 48 k-points, 360-point k-mesh for the density of states): 72 s on 16 vCPUs (AMD EPYC)."]}}